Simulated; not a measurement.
{"formula": "Ba2Zn3In", "space_group": "Fmmm", "property": "plasma frequency and Fermi velocity", "method": {"name": "r²SCAN", "program": "The DFT code and BoltzTraP2 26.3.1", "known_error": "In our tests on 28 metals, its plasma frequencies missed the measured ones by 13% in the median and were mostly too high, most of all in the magnets Fe and FeSn, at 1.7 and 2.6 times the measured."}, "notes": ["BoltzTraP2 interpolated the bands from 13421 irreducible k-points. The sums over the Fermi surface are at 300 K, without spin–orbit coupling. The plasma frequency is Drude's, unscreened. All electrons are taken to have one mean free path λ, which isn't calculated. Correlations that make electrons heavier are left out."], "caution": "The crystal's structure or ground state is in some doubt; see the notes after the results.", "values": {"plasma_frequency_eV": 3.25, "rms_fermi_velocity_1e5_m_per_s": 3.73, "resistivity_times_mean_free_path_1e-16_ohm_m2": 21.0, "lowest_plasma_frequency_eV": 2.65, "highest_plasma_frequency_eV": 3.53, "resistivity_times_mean_free_path_along_best_axis_1e-16_ohm_m2": 18.4, "resistivity_times_mean_free_path_along_worst_axis_1e-16_ohm_m2": 25.4}, "structure": {"cell": {"a": 9.4, "b": 9.413, "c": 16.496}, "sites": [["Ba", "8f", 0.25, 0.25, 0.25], ["Ba", "8g", 0.2349, 0, 0], ["Zn", "8i", 0, 0, 0.1648], ["Zn", "16m", 0, 0.2486, 0.0809], ["In", "8i", 0, 0, 0.337]], "relaxed_in": "r²SCAN", "starting_structure": "a calculated one from the Alexandria database"}, "ground_state": {"method": "r²SCAN", "program": "dft", "energy_above_hull_meV_per_atom": 72, "magnetic_order": "none"}, "notes_on_the_results": {"notes": ["The plasma frequency is 3.53 eV along b, 3.50 along c and 2.65 along a, with a root mean square of 3.25. On their own k-mesh, these sums have 0.88 states per eV and atom at the Fermi level.", "The resistivity times λ is 18.4 × 10⁻¹⁶ Ω m² along b, 20.5 along c and 25.4 along a, with a harmonic mean of 21.0.", "The remaining notes are on the crystal's structure and ground state.", "Another structure of this formula, one from Alexandria in space group Cm, lies 9 meV per atom below the crystal."]}, "run_times": {"this_property": ["r²SCAN single point with band energies, 20 runs (12 atoms, 147 k-points): from 11 s (bands at 45 k-points) to 2.2 min (bands at 2,237 k-points) on 16 vCPUs (AMD EPYC), summing to 23 min.", "BoltzTraP2, band interpolation and Boltzmann transport, 5 runs (12 atoms): from 2 s (8 bands, 45 irreducible k-points) to 22 s (9 bands, 1,815 irreducible k-points) on 4 vCPUs (AMD EPYC), summing to 38 s.", "BoltzTraP2, band interpolation and Boltzmann transport, 2 runs (12 atoms, 9 bands): 1.8 min (5,046 irreducible k-points) and 10 min (13,421 irreducible k-points) on 32 vCPUs (AMD EPYC).", "Together these used 13 vCPU-hours."]}}